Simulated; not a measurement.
{"formula": "Ba(N3)2", "space_group": "P2_1/m", "property": "lattice thermal conductivity", "of": {"temperature_K": 300}, "method": {"name": "the phonons' Boltzmann equation with three-phonon, four-phonon and isotope scattering, and wave-like tunnelling between branches, on forces from r²SCAN", "program": "The DFT code, phono3py 4.13 and FourPhonon 1.3, with our own scripts for the force constants", "known_error": "In our tests near 300 K, some in PBEsol, crystals that were too anharmonic for this method or had imaginary modes came out at 0.3 to 4 times the measured value."}, "notes": ["Wavevectors q are in the reciprocal axes of the conventional cell.", "The remaining notes are on the crystal's structure and ground state.", "r²SCAN makes azides too stable beside N₂. So an azide can seem stable though the real one would release energy by giving off N₂.", "The gap in r²SCAN is typically 20 to 30% too narrow, by our tests."], "caution": "Some of these results are doubtful; see the notes after them.", "values": {"conductivity_W_per_m_K": null}, "structure": {"cell": {"a": 5.451, "b": 4.389, "c": 9.632, "beta": 99.26}, "sites": [["Ba", "2e", 0.1723, 0.25, 0.2174], ["N", "2e", 0.1384, 0.25, 0.9033], ["N", "2e", 0.3506, 0.25, 0.8923], ["N", "2e", 0.5613, 0.25, 0.8838], ["N", "2e", 0.709, 0.25, 0.3342], ["N", "2e", 0.7423, 0.25, 0.4576], ["N", "2e", 0.7752, 0.25, 0.5813]], "relaxed_in": "r²SCAN", "starting_structure": "a measured one from the Crystallography Open Database"}, "ground_state": {"method": "r²SCAN", "program": "dft", "energy_above_hull_meV_per_atom": 65, "magnetic_order": "none"}, "notes_on_the_results": {"notes": ["The conductivity isn't settled, since the calculation gives its phonons a mean width of 20.4% of their frequencies, counting none as over 100%, which is too wide for the method, whose limit is 8%. That width may be the method's error, since the crystal has stiff bonds, with phonons up to 2226 cm⁻¹, and where such bonds swing, as in a molecular ion, this method can overstate four-phonon scattering. Without four-phonon scattering, whose calculated rates are unsure once they are so high, the mean width would be 2.4%. The fitted force constants give no imaginary phonon.", "The solution itself came to 0.83 W/(m K), as a mean over directions. That and the figures below may be far off, and count as no values. In our tests, crystals that were too anharmonic mostly came out at 0.4 to 0.9 times their measured conductivities, but CuI at 4 times. The force constants were fitted to the forces in 100 randomly displaced supercells, with Born charges found by perturbation theory with r²SCAN.", "By direction, the solution came to 0.83 W/(m K) along a, 0.68 along b and 0.97 along c.", "The heat capacity is 1.75 MJ/(m³ K). In displacements as large as classical thermal motion's, the cubic forces are 18% of the harmonic ones. The strongest bonds set that figure, which says little of a loosely held atom. Over all the modes, most of which carry little heat, the phonons' widths are on average 20.4% of their frequencies, and would be 2.4% without four-phonon scattering. Four-phonon collisions make 59% of the scattering of those that carry the heat.", "Half of the heat is carried by phonons below 44 cm⁻¹, and nine tenths below 115, in a spectrum that reaches 2226 and whose widest gap runs from 664 to 1380. Half is carried by free paths of over 3.9 nm, in modes that hold 1.4% of the heat capacity. Half is carried by phonons that are faster than 2.1 km/s, and half by those that live longer than 2.1 ps. These medians follow whichever modes still carry the heat, so more scattering can raise them.", "By frequency, in steps of 20 cm⁻¹ from zero, the shares of the heat are 10, 35, 25, 16, 3, 2, 3 and 2%, with 4% above 160. By branch, counted from the lowest at each wavevector, the first 6 carry 21, 35, 18, 7, 6 and 1%, and the other 36 together 12%.", "These are the 8 modes with the largest shares of the heat on this mesh of 585 wavevectors, each with its number of equivalent wavevectors, its frequency, speed and lifetime, and their joint share: branch 3 at q = (0, 1/13, 0), ×2, 24 cm⁻¹, 4.1 km/s, 16 ps, 6.2%; branch 2 at q = (0, 1/13, 0), ×2, 14 cm⁻¹, 2.4 km/s, 26 ps, 3.4%; branch 2 at q = (1/9, 0, 0), ×2, 16 cm⁻¹, 2.4 km/s, 19 ps, 3.0%; branch 2 at q = (1/9, 1/13, 0), ×4, 22 cm⁻¹, 2.4 km/s, 9.5 ps, 2.5%; branch 3 at q = (1/9, 1/13, 0), ×4, 40 cm⁻¹, 4.0 km/s, 2.0 ps, 1.5%; branch 3 at q = (0, 1/13, 1/5), ×4, 36 cm⁻¹, 3.5 km/s, 2.3 ps, 1.3%; branch 2 at q = (1/9, 0, −1/5), ×2, 22 cm⁻¹, 2.7 km/s, 6.4 ps, 1.2%; branch 1 at q = (1/9, 1/13, −1/5), ×4, 22 cm⁻¹, 2.2 km/s, 5.6 ps, 1.2%. The modes nearest Γ also stand for the longer waves that the mesh misses, so their shares, and those of the lowest frequencies, depend on the mesh. The four-phonon rates are sampled at random, so the lifetime and share of a mode that is scattered mostly that way can be far off.", "It would be 133% higher without four-phonon scattering, the same with one isotope of each element, and the same by relaxation times, which treat every collision as resisting the flow. The rise without four-phonon scattering is more than those collisions' share suggests, partly since it rests on modes with little other scattering, which are sampled coarsely. Tunnelling between modes gives 49% of it, or 0.41 W/(m K), which is left out of the shares of the heat above. Our own correction for the longest sound waves, which phono3py's mesh samples poorly, gives 6% of the conductivity. In grains of 100 nm, whose walls scatter every phonon, it is 0.79 W/(m K), or 95% as much. Of the heat in those grains, tunnelling aside, half is carried below 48 cm⁻¹ and nine tenths below 120, and the lowest three branches carry 71%. With the bulk crystal's tunnelling, the conductivity within such a grain is 0.79 W/(m K) along a, 0.61 along b and 0.95 along c. Tunnelling isn't calculated again for the mean values without four-phonon scattering, with one isotope of each element and in grains, but is held at 0.41 W/(m K).", "By the fitted force constants, the lowest optical mode at Γ is 45 cm⁻¹, moving the atoms mostly along a, with 76% of its kinetic energy on Ba and 24% on N; and the lowest mode of the waves that double the cell, at q = (0, 0, 1/2), is 25 cm⁻¹, moving the atoms mostly along b, with 72% of its kinetic energy on Ba and 28% on N. Under 40 cm⁻¹ the fit can be off by tens of cm⁻¹, and can hide a weak instability.", "At 300 K its phonons are strongly damped. Heat then also shifts their frequencies, which is left out, and can change the value by a third or more. The widths and the four-phonon share may be too high, and the conductivity too low, since the crystal has stiff bonds, with phonons up to 2226 cm⁻¹, and where such bonds swing, as in a molecular ion, this method can overstate four-phonon scattering.", "A separate calculation of its harmonic spectrum, by frozen waves, found no imaginary mode at its own wavevectors."]}, "run_times": {"this_property": ["Drawing of randomly displaced supercells: 2 s on 4 vCPUs (Intel Xeon).", "r²SCAN single point, 64 runs: from 5 s (70 atoms, 4 k-points) to 12 s (70 atoms, 6 k-points) on 16 vCPUs (AMD EPYC), summing to 9.1 min.", "r²SCAN single point, 40 runs: from 9 s (42 atoms, 6 k-points) to 15 s (42 atoms, 2×2×2 k-mesh) on 4 vCPUs (AMD EPYC), summing to 8.6 min.", "r²SCAN DFPT permittivity and Born charges with their ground state (14 atoms, 48 k-points, further k-points of its own for the field's response): 13 s on 16 vCPUs (AMD EPYC).", "phono3py and FourPhonon, phonon Boltzmann transport with three-phonon scattering and randomly sampled four-phonon processes, after a fit of force constants to given forces (14 atoms, 585 three-phonon q-points): 5.5 min on 16 vCPUs (Intel Xeon).", "Together these used 4.5 vCPU-hours."]}}